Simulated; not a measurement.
{"formula": "MgMnAs", "space_group": "P4/nmm", "property": "electric field gradients and quadrupole couplings", "method": {"name": "r²SCAN", "program": "dft", "known_error": "In our tests on 74 crystals, none a known magnet or with a U, 83 quadrupole couplings lay typically 10% from the measured ones, but small ones can be far off, and in four salts with nearly degenerate d orbitals Fe's Mössbauer splittings were mostly 1.6 to 3 times too large."}, "notes": ["The gradients are for atoms at rest. Vzz is the tensor's principal value of largest size. A coupling is the size of eQVzz/h, for the isotope's tabulated quadrupole moment Q (Stone, IAEA, INDC(NDS)-0833, 2021).", "The gradients are those of the magnetic state, whose order, uneven filling of the orbitals or slight distortion can give a site a gradient or an asymmetry that the structure's symmetry forbids. Where it makes a site's atoms differ, the largest is given. An NQR line leaves out the hyperfine field of that order, which would split it.", "The remaining notes are on the crystal's structure and ground state.", "r²SCAN can give a metal moments that are too large, or that the real one lacks, and can choose the wrong order.", "r²SCAN's large moments on Mn made several metals' volumes over 5% too large in our tests."], "caution": "Some of these results are doubtful; see the notes after them.", "structure": {"origin_choice": 2, "cell": {"a": 3.988, "c": 6.525}, "sites": [["Mg", "2c", 0.25, 0.25, 0.3318], ["Mn", "2a", 0.75, 0.25, 0], ["As", "2c", 0.25, 0.25, 0.7429]], "relaxed_in": "r²SCAN", "starting_structure": "a calculated one from the Alexandria database"}, "values": {"sites": {"Mg": {"Vzz_1e21_V_per_m2": -1.36, "asymmetry": 0.09, "isotope": "25Mg", "quadrupole_coupling_size_MHz": 6.54, "highest_NQR_line_MHz": 1.96}, "Mn": {"Vzz_1e21_V_per_m2": 1.88, "asymmetry": 0.18, "isotope": "55Mn", "quadrupole_coupling_size_MHz": 15.0, "highest_NQR_line_MHz": 4.47}, "As": {"Vzz_1e21_V_per_m2": 4.61, "asymmetry": 0.13, "Vzz_axis": "towards a neighbouring Mn", "isotope": "75As", "quadrupole_coupling_size_MHz": 34.7, "highest_NQR_line_MHz": 17.4}}}, "ground_state": {"method": "r²SCAN", "program": "dft", "energy_above_hull_meV_per_atom": 72, "magnetic_order": "antiferromagnetic"}, "notes_on_the_results": {"notes": ["By Löwdin's projections, As's p orbital along the axis of Vzz holds 1.51 electrons, and the two across it 1.56 each on average. These counts move charge from anions to cations, so they compare only between sites with like neighbours, and to about 0.03 electron. In our tests an imbalance of under 0.2 electron followed the gradient poorly.", "At Mg and Mn, a coarser mesh of k-points may change the gradient by up to a quarter, or by 0.04 × 10²¹ V/m² where it is small.", "The remaining notes are on the crystal's structure and ground state.", "In its magnetic order, a distortion strains the crystal by up to 2.6% and shifts atoms by up to 0.07 Å, which is averaged out in the structure that is given."]}, "run_times": {"this_property": ["r²SCAN single point with electric field gradients, 2 runs (12 atoms, spin-polarised): 29 s (462 k-points) and 62 s (896 k-points) on 16 vCPUs (AMD EPYC).", "r²SCAN single point (12 atoms, 432 k-points, spin-polarised): 42 s on 16 vCPUs (AMD EPYC).", "Together these used 35 vCPU-minutes."]}}